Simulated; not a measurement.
{"formula": "Au3GeSb2", "space_group": "I4/mmm", "property": "plasma frequency and Fermi velocity", "method": {"name": "r²SCAN", "program": "The DFT code and BoltzTraP2 26.3.1", "known_error": "In our tests on 28 metals, its plasma frequencies missed the measured ones by 13% in the median and were mostly too high, most of all in the magnets Fe and FeSn, at 1.7 and 2.6 times the measured."}, "notes": ["BoltzTraP2 interpolated the bands from 9048 irreducible k-points. The sums over the Fermi surface are at 300 K, without spin–orbit coupling. The plasma frequency is Drude's, unscreened. All electrons are taken to have one mean free path λ, which isn't calculated. Correlations that make electrons heavier are left out."], "structure": {"cell": {"a": 3.962, "c": 16.971}, "sites": [["Au", "2a", 0, 0, 0], ["Au", "4e", 0, 0, 0.3352], ["Ge", "2b", 0, 0, 0.5], ["Sb", "4e", 0, 0, 0.1604]], "relaxed_in": "r²SCAN", "starting_structure": "a calculated one from the Alexandria database"}, "values": {"plasma_frequency_eV": 8.09, "rms_fermi_velocity_1e5_m_per_s": 11.4, "resistivity_times_mean_free_path_1e-16_ohm_m2": 9.24, "lowest_plasma_frequency_eV": 5.33, "highest_plasma_frequency_eV": 9.16, "resistivity_times_mean_free_path_along_best_axis_1e-16_ohm_m2": 7.54, "resistivity_times_mean_free_path_along_worst_axis_1e-16_ohm_m2": 16.8}, "ground_state": {"method": "r²SCAN", "program": "dft", "energy_above_hull_meV_per_atom": 92, "magnetic_order": "none"}, "notes_on_the_results": {"notes": ["The plasma frequency is 9.16 eV in the ab plane and 5.33 along c, with a root mean square of 8.09. On their own k-mesh, these sums have 0.43 states per eV and atom at the Fermi level.", "The resistivity times λ is 7.54 × 10⁻¹⁶ Ω m² in the ab plane and 16.8 along c, with a harmonic mean of 9.24.", "The remaining notes are on the crystal's structure and ground state.", "The crystal's relaxation began in space group C2/m with 6 atoms in the primitive cell, and ended within 0.03 Å of the higher symmetry of space group I4/mmm."]}, "run_times": {"this_property": ["r²SCAN single point with band energies, 15 runs (6 atoms, 392 k-points): from 10 s (bands at 164 k-points) to 26 s (bands at 1,116 k-points) on 16 vCPUs (AMD EPYC), summing to 4.5 min.", "BoltzTraP2, band interpolation and Boltzmann transport, 4 runs (6 atoms, 8 bands): from 15 s (164 irreducible k-points) to 67 s (3,094 irreducible k-points) on 4 vCPUs (AMD EPYC), summing to 2.0 min.", "BoltzTraP2, band interpolation and Boltzmann transport (6 atoms, 8 bands, 9,048 irreducible k-points): 5.5 min on 32 vCPUs (AMD EPYC).", "Together these used 4.3 vCPU-hours."]}}